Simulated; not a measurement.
{"film": "amorphous In₂O₃", "defect": "an oxygen vacancy", "method": "Plane-wave PAW DFT in VASP 6.6.1, with the potentials In_d, Ga_d_GW, Zn, O and H, at 450 eV, in a periodic amorphous cell of about 72 metal atoms, made self-consistent at the one k-point (¼, ¼, ¼). Each run begins with a rough one in PBEsol, which in a charged cell gives a BRMIX warning, as it starts from neutral atoms. Every run is a single point at a structure that r²SCAN relaxed in our DFT code, in a cell that a learned potential had quenched. A defect's structure is a minimum from a search about one site. It needn't be the lowest there, nor its charge the stable one. The cell has one defect for about 100 O, and a uniform background cancels any charge. Its O are matched to the perfect film's by the least movement, which also names any vacant site, and a distance from the defect is from the nearest of that site and its H. r²SCAN and LAK are meta-GGAs, and HSE06 is a screened hybrid. A quadrupole coupling, as NMR sees it, is C_Q = eQV_zz/h, where V_zz is the largest principal value in size of the electric field gradient at the nucleus, with the atoms at rest and no spin. η is that tensor's asymmetry, from 0 to 1, and near 1 the sign of C_Q means little. Q is 2.85783 for ²H, −25.58 for ¹⁷O, 772 for ¹¹⁵In, 107 for ⁷¹Ga and 122 for ⁶⁷Zn, in mb (Pyykkö, Mol. Phys. 116, 1328, 2018), the last good to 8%. The cores are frozen, so their polarisation is left out. The atoms described are any H, any hydroxyl's O, the nearest metal to any H on metal and, where electrons are trapped, the nearby metal or pair of metals whose spheres gain most s electrons in r²SCAN. Beside an H, those must also match the metals that hold the electrons in our DFT code. If that leaves no O or no metal, the most changed one is added, which is that within 4 Å whose 1s level the defect moves most, up or down. In, Ga and Zn count as bonded to O within 2.65, 2.35 and 2.5 Å, and to H within 2.45, 2.2 and 2.25, and H to O within 1.3.", "film's_making": "The film is modelled by 7 cubic, periodic and stoichiometric cells of 180 atoms, with no surface and no hydrogen of their own. A learned potential cooled each from a melt, at 30 K/ps from 1,900 to 700 K, at no pressure. Most compositions were cooled more slowly, but those like this one then tend to crystallise. 5 more of this film's cells were dropped for beginning to crystallise. r²SCAN relaxed the cells to zero pressure, though a cube keeps a shear stress of about 1 GPa, and aged them: it put a vacancy (neutral, and +2) or a proton at each O, or a hydride beside each metal atom, relaxed, undid that and relaxed again, and kept any form that was over 0.04 eV lower with no O–O or metal–metal bond. A wider search can still find lower ones. A sputtered or ALD film isn't made so, and its structure may differ.", "known_errors": "Against PySCF's r²SCAN with all electrons in 11 small molecules, the gradients at In, Ga and Zn were on average 10 to 12% too small with the usual potentials, and 2 to 4% with semicore ones, which free the next s and p shells. With either they were about 4% too small at O, and 3% too large at H. In four cells of amorphous InGaZnO₄, semicore potentials raised In's by 10%, Ga's by 9% and Zn's by 4%. No value here is corrected for that. In five defects' cells with the usual potentials, a cutoff of 600 eV or four k-points moved an element's in r²SCAN by under 1% on average. No larger cell was tried, and no second code has repeated a film.", "lab_check": "Against seven measured couplings of Zn, Ga and O in crystalline oxides and hydroxides, r²SCAN's median miss was 20%, which misses our bar of 15%, LAK's 20% and HSE06's 18%. r²SCAN's were 20 to 26% too small at three Ga, 43% at the one Zn, and up to 17% too large at three O. With semicore potentials, which we tried afterwards, its median miss was 18%. We found none at In or H, or in a film.", "series": "Quadrupole couplings: oxygen vacancies in amorphous In₂O₃", "cell": {"name": "cell 1, site 163", "atoms_with_no_defect": "In72 O108", "side_Å": 13.46, "film's_density_g/cm³": 6.77}, "charge": "+2", "metals_about_the_vacant_site_in_the_perfect_film": "In3", "atoms_within_4_Å_of_the_defect_or_described_below,_by_their_numbers_in_this_cell,_xyz_in_Å": "the vacant site: 0.00 0.00 0.00; O 107: -0.56 0.11 1.39; O 74: -0.69 -0.15 -1.56; In 71: 0.84 -1.41 1.24; In 68: -2.06 -0.17 0.04; In 26: 0.69 1.39 -1.74; O 113: -0.38 3.01 -0.55; O 103: 2.27 2.07 -0.46; O 77: 2.33 -0.06 2.11; O 100: 2.04 -2.41 -0.16; O 126: -0.70 -2.91 1.26; In 27: -1.18 1.09 3.08; O 119: 1.91 0.13 -2.95; In 54: -1.69 -1.79 -2.58; O 153: -3.26 1.48 -0.52; O 139: -2.98 -1.89 -0.90; In 58: 1.27 3.30 0.91; O 102: 0.42 2.60 2.75; In 21: 3.59 1.17 0.99; O 94: -0.87 -3.50 -1.60", "about_this_form": ["The film doesn't go back once this defect is undone, so its changes include a lasting rearrangement."], "nuclei": [{"nucleus": "¹⁷O of atom 100", "is": "the most changed O within 4 Å", "neighbours_(and_how_many_O_each_metal_has)": "In at 2.10 Å (5 O), In at 2.10 Å (5 O), In at 2.10 Å (5 O)", "from_the_defect_Å": 3.16, "in_the_perfect_film": "In at 2.12 Å (6 O), In at 2.12 Å (5 O), In at 2.19 Å (5 O)", "moved_from_there_Å": 0.63, "in_the_perfect_film_in_r²SCAN": {"C_Q_MHz": 4.3, "η": 0.41}, "C_Q_MHz": {"r²SCAN": 6.19, "LAK": 5.74, "HSE06": 6.5}, "η": {"r²SCAN": 0.28, "LAK": 0.27, "HSE06": 0.29}}, {"nucleus": "¹¹⁵In of atom 68", "is": "the most changed metal within 4 Å", "neighbours": "O at 2.04, 2.11, 2.11, 2.14 and 2.17 Å; nearest metal In at 3.10 Å", "from_the_defect_Å": 2.07, "in_the_perfect_film": "O at 2.08, 2.12, 2.15, 2.17 and 2.24 Å; nearest metal In at 3.08 Å", "moved_from_there_Å": 0.59, "in_the_perfect_film_in_r²SCAN": {"C_Q_MHz": -269, "η": 0.97}, "C_Q_MHz": {"r²SCAN": 186, "LAK": 184, "HSE06": 195}, "η": {"r²SCAN": 0.58, "LAK": 0.58, "HSE06": 0.6}}], "other_atoms_within_4_Å": {"columns": "the atom (and its neighbours), its distance from the defect in Å, C_Q in MHz in the perfect film in r²SCAN, the same here in r²SCAN, LAK and HSE06, and η here in r²SCAN", "rows": ["O 107 (In3, was In4) 1.50 -3.20 4.77 4.34 5.07 0.35", "O 74 (In3, was In4) 1.71 -2.83 4.67 4.21 5.00 0.82", "In 71 (5 O, was 6 O) 2.06 -142 222 219 234 0.45", "In 26 (5 O, was 6 O) 2.33 -159 119 118 127 0.61", "O 113 (In4) 3.08 3.25 2.46 2.26 2.65 0.41", "O 103 (In4) 3.11 1.66 -1.80 -1.69 1.94 0.99", "O 77 (In3, was In4) 3.14 3.41 3.41 3.12 3.68 0.54", "O 126 (In3) 3.25 4.96 5.48 5.10 5.80 0.43", "In 27 (5 O) 3.48 160 308 305 324 0.20", "O 119 (In3) 3.52 2.81 4.62 4.19 4.90 0.25", "In 54 (6 O) 3.56 139 -142 -142 -148 0.89", "O 153 (In4) 3.61 1.42 2.26 -2.09 2.43 0.97", "O 139 (In4) 3.65 -1.04 -2.06 -1.94 -2.15 0.76", "In 58 (5 O) 3.65 -284 -264 -261 -278 0.21", "O 102 (In4) 3.81 2.00 2.14 1.99 2.31 0.72", "In 21 (6 O) 3.91 208 214 211 224 0.40", "O 94 (In3) 3.95 3.43 5.20 4.76 5.52 0.71"]}, "run_times": ["r²SCAN ground state, with core levels and field gradients, in VASP, 2 runs (179 to 180 atoms): 620 to 709 s each on 16 vCPUs (AMD EPYC, Intel Xeon).", "LAK ground state, with core levels and field gradients, in VASP (179 atoms): 1,025 s on 16 vCPUs (AMD EPYC).", "HSE06 ground state, with core levels and field gradients, in VASP (179 atoms): 2,860 s on 16 vCPUs (AMD EPYC)."]}